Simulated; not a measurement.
{"formula": "ZnGe(SO4)3", "space_group": "R3c", "property": "Pockels effect", "method": {"name": "r²SCAN perturbation theory for χ⁽²⁾, the Raman tensors, the Born charges and the vibrations at Γ, in a clamped cell at 0 K and at low optical frequency", "program": "The DFT code, with our own scripts for combining those by Veithen, Gonze and Ghosez's formula", "known_error": "In our tests on ten bulk crystals with gaps over 1.5 eV in r²SCAN, a main entry was typically 16% from the measured one and 0.6 to 1.3 times it, but three or four times off against films of AlN and GaN, and other entries were rougher."}, "notes": ["r is in Voigt's notation, with x along a and z along c. Symmetry gives the entries that aren't listed, and all change sign in the inverted crystal.", "Each largest value is over all polarisations of the light and directions of the field. The field's sense, which isn't given, is the one that makes r positive, and its parts' signs follow that.", "A field E changes the refractive index n by −n³rE/2.", "r²SCAN can make the gap of an oxide of Zn far too narrow and the electrons' response too large, as in our tests it made ZnO's d₃₃ three times what Zu et al. (arXiv:2304.14532) measured.", "The remaining notes are on the crystal's structure and ground state.", "The gap in r²SCAN is typically 20 to 30% too narrow, by our tests."], "caution": "The crystal's structure or ground state is in some doubt; see the notes after the results.", "structure": {"cell": {"a": 7.963, "c": 23.209}, "sites": [["Zn", "6a", 0, 0, 0.0047], ["Ge", "6a", 0, 0, 0.1988], ["S", "18b", 0.0545, 0.3668, 0.2712], ["O", "18b", 0.0791, 0.2276, 0.5623], ["O", "18b", 0.0938, 0.2137, 0.2485], ["O", "18b", 0.0953, 0.478, 0.6231], ["O", "18b", 0.1925, 0.4379, 0.3225]], "relaxed_in": "r²SCAN", "starting_structure": "a calculated one from the Materials Project"}, "values": {"largest_r_pm_per_V": 0.62, "largest_n3r_pm_per_V": 2.76, "largest_n3r_over_the_permittivity_along_the_field_pm_per_V": 0.37, "of_the_largest_r": {"light_polarised": "along c", "field": "along c", "electrons_part_pm_per_V": 0.43, "ions_part_pm_per_V": 0.19, "clamped_permittivity_along_the_field": 7.42, "vibrations_that_give_most": [{"frequency_cm-1": 228, "part_pm_per_V": 0.73, "kinetic_energy": "69% on O and 26% on Ge"}, {"frequency_cm-1": 198, "part_pm_per_V": -0.52, "kinetic_energy": "69% on O, 13% on Zn and 11% on S"}, {"frequency_cm-1": 657, "part_pm_per_V": -0.24, "kinetic_energy": "69% on O and 31% on S"}]}, "r_pm_per_V": {"r33": -0.62, "r22": -0.41, "r13": 0.27, "r51": -0.18}, "electrons_parts_pm_per_V": {"r33": -0.43, "r22": -0.47, "r13": -0.02, "r51": -0.02}, "ions_parts_pm_per_V": {"r33": -0.19, "r22": 0.07, "r13": 0.29, "r51": -0.16}, "refractive_indices_for_light_polarised": {"across c": 1.629, "along c": 1.643}}, "ground_state": {"method": "r²SCAN", "program": "dft", "energy_above_hull_meV_per_atom": 3, "magnetic_order": "none"}, "notes_on_the_results": {"notes": ["The electrons' response keeps r²SCAN's own gap, which is about 3.7 eV on its k-mesh, though a mesh can miss the band edges. The cell is clamped, as above its acoustic resonances, so the part that a piezoelectric strain adds is left out.", "The product n³r is largest for about the same light and field as r.", "The ratio of n³r to the clamped permittivity along the field is largest for about the same light and field as r.", "The remaining notes are on the crystal's structure and ground state.", "The crystal's relaxation moved far from the starting structure."]}, "run_times": {"this_property": ["r²SCAN DFPT Raman tensors and χ⁽²⁾ with their ground state (34 atoms, 2×2×2 k-mesh, 3×3×3 k-mesh for the density and further k-points of its own for the field's response): 2.6 min on 16 vCPUs (Intel Xeon).", "r²SCAN DFPT Γ-point phonons, permittivity and Born charges with their ground state (34 atoms, 25 k-points, further k-points of its own for the field's response): 3.8 min on 16 vCPUs (Intel Xeon).", "Together these used 1.7 vCPU-hours."]}}